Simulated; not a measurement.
{"formula": "C2H4O2N2", "space_group": "P2_1/c", "property": "band gap under pressure", "method": {"name": "r²SCAN+rVV10, from cells of slightly less and more volume with the shape and atoms relaxed, at 0 K", "program": "dft", "known_error": "In our tests of r²SCAN on nine mostly stiff crystals without moments, the gap's dE/d ln V was on average 1.0 eV from the measured one and its dE/dP 7 meV per GPa, though a soft crystal's error per GPa can be many times that."}, "notes": ["Its molecules, chains or layers are only weakly bound to one another, so the modulus, and any slope per GPa, is rough.", "The remaining notes are on the crystal's structure and ground state.", "In a crystal of molecules, the gap in r²SCAN+rVV10 was typically 35 to 45% narrower than by G₀W₀ in our tests."], "caution": "The crystal's structure or ground state is in some doubt; see the notes after the results.", "values": {"gap_slope_with_pressure_meV_per_GPa": -65.6, "gap_slope_with_log_volume_eV": 1.25, "least_direct_gap_slope_with_log_volume_eV": 1.25, "hydrostatic_bulk_modulus_GPa": 19.0}, "structure": {"cell": {"a": 3.384, "b": 6.15, "c": 8.778, "beta": 110.59}, "sites": [["C", "4e", 0.1071, 0.2217, 0.1381], ["H", "4e", 0.0212, 0.6131, 0.8718], ["H", "4e", 0.2927, 0.6698, 0.5996], ["O", "4e", 0.3834, 0.1506, 0.2623], ["N", "4e", 0.0645, 0.6052, 0.4967]], "relaxed_in": "r²SCAN+rVV10", "starting_structure": "a measured one from the Crystallography Open Database"}, "ground_state": {"method": "r²SCAN+rVV10", "program": "dft", "energy_above_hull_meV_per_atom": 232, "band_gap_eV": 3.81, "magnetic_order": "none"}, "notes_on_the_results": {"notes": ["With 2% less and more volume (steps of 0.02 in ln V), and the shape and atoms relaxed, the pressure changes by +0.41 and −0.35 GPa, which is a bulk modulus of 19.0 GPa. Each 1% of volume changes a by 0.56%, b by 0.30% and c by 0.33%, and the angles too.", "The r²SCAN+rVV10 gap changes by −26 meV when squeezed and by +24 meV when stretched, so dE/d ln V is 1.25 eV and dE/dP is −65.6 meV per GPa.", "The gap stays direct, so the least direct gap has nearly the same slope.", "The remaining notes are on the crystal's structure and ground state.", "Learned potentials relaxed some other structures of this formula and put them higher, and DFT didn't calculate them, so one may still be lower."]}, "run_times": {"this_property": ["r²SCAN+rVV10 relaxation in a fixed cell, 9 runs (20 atoms, 216 k-points): from 7 s (3 steps) to 32 s (8 steps) on 16 vCPUs, summing to 2.0 min.", "r²SCAN+rVV10 single point with band energies, 3 runs (20 atoms, 60 k-points): from 6 s (bands at 56 k-points) to 8 s (bands at 72 k-points) on 16 vCPUs, summing to 21 s.", "Together these used 38 vCPU-minutes."]}}